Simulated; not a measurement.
{"formula": "GaAs", "space_group": "F-43m", "property": "point defect", "of": {"defect": "interstitial H"}, "method": {"name": "r²SCAN supercell at one k-point, searched from several starting structures in PBEsol, corrected for its size, and set against HSE06's band edges, with the energies of the states that are stable or nearly so from a larger supercell of 128 atoms", "program": "VASP 6.6.1, with our DFT code for the band edges and the permittivity, and pydefect 0.10.1 for the correction", "known_error": "Hydrogen's levels were 0.07 eV from measured ones on average in eight semiconductors; formation energies were 0.5 eV off for Schottky and Frenkel pairs, nearly all in halides, and a like calculation of neutral oxygen vacancies was 0.8 eV off; those tests had no larger supercell."}, "notes": ["Charges from +1 to −1 were calculated, in a supercell of 54 atoms whose images lie 12.0 Å apart. There, at one mean-value k-point, away from Γ, VASP relaxed twelve defect structures with PBEsol, and then, with r²SCAN, the best at each charge that the defect held. A relaxation stops, often at its first step in the second functional, once it is predicted to gain under 4 meV more in the first or 8 meV in the second, and that gain is counted. One that runs out of steps may have up to 50 meV left. The size correction (after Kumagai and Oba) uses a static permittivity of 13.6.", "H₂ is taken as no richer than at 1000 K and 1 bar, and all else is at 0 K.", "Only the nearest neighbours are listed, so longer bonds may be left out."], "caution": "Some of these results are doubtful; see the notes after them.", "structure": {"cell": {"a": 5.666}, "sites": [["Ga", "4a", 0, 0, 0], ["As", "4c", 0.25, 0.25, 0.25]], "relaxed_in": "r²SCAN", "starting_structure": "a measured one from the Crystallography Open Database"}, "values": {"host_band_gap_eV": 1.35, "stable_charges": [1, -1], "transition_levels": [{"charges": "+1/-1", "above_valence_band_eV": 0.83, "below_conduction_band_eV": 0.53}], "formation_energy_with_fermi_level_at_valence_band_top_eV": {"+1": 1.49, "-1": 3.14}, "formation_energy_with_fermi_level_in_mid_gap_eV": 2.16, "growth_for_these_energies": {"favours_the_defect": "most", "chemical_potentials_from_elements_at_0_K_eV": {"H": -0.71}, "in_equilibrium_with": ["H₂ gas at 1000 K and 1 bar"]}}, "ground_state": {"method": "r²SCAN", "program": "our DFT code", "energy_above_hull_meV_per_atom": 0, "magnetic_order": "none"}, "notes_on_the_results": {"notes": ["Aligned by the mean electrostatic potential, HSE06's valence-band top lies 0.16 eV below r²SCAN's, and its conduction-band bottom 0.25 eV above r²SCAN's, whose gap is 0.94 eV with the supercell's settings. Unless it is said below, a deep level stays put while those edges move, so its depth changes by that edge's shift.", "With r²SCAN, VASP also relaxed the states that are stable or nearly so in a larger supercell, of 128 atoms whose images lie 16.0 Å apart, and corrected them likewise. That changed their energies by +0.05 eV at +1, +0.07 eV at 0 and −0.02 eV at −1. The results include those changes, while the structures and any other state's energy are the first cell's. Counting from the valence-band top, the first cell alone gave (+1/−1) at 0.86 eV.", "The level (+1/−1) takes more than one electron at once (negative U), and there the charge 0 lies 0.42 eV higher with its electron self-trapped (and its self-interaction taken out).", "At a charge of +1, it has 1 As at 1.50 Å. At a charge of −1, it has 1 Ga at 1.66 Å.", "These further numbers aren't settled. The distortion that traps the electron costs 0.41 eV, so that its light would peak at 0.83 eV.", "With the Fermi level at the valence-band top, the formation energy is 2.73 eV at a charge of 0. By these runs that charge is never stable.", "The remaining notes are on the crystal's structure and ground state.", "At its size, the gap in r²SCAN is typically 20 to 40% too narrow, by our tests, and can be under half the real one."]}, "run_times": {"this_property": ["Our DFT code, r²SCAN single point (2 atoms, 6×6×6 k-mesh): 3 s on 4 vCPUs (AMD EPYC).", "Our DFT code, HSE06 single point with band energies (2 atoms, 7×7×7 k-mesh, bands at 1 k-point): 8 s on 16 vCPUs (AMD EPYC).", "Our DFT code, r²SCAN single point with band energies (2 atoms, 7×7×7 k-mesh, bands at 4 k-points): 4 s on 4 vCPUs (AMD EPYC).", "Our DFT code, r²SCAN DFPT Γ-point phonons, permittivity and Born charges with their ground state (2 atoms, 8×8×8 k-mesh, 8×8×8 k-mesh for the density and further k-points of its own for the field's response): 16 s on 4 vCPUs (Intel Xeon).", "pydefect, finite-size charge corrections, 20 runs: 2 to 3 s each on 4 vCPUs (AMD EPYC), summing to 43 s.", "Its runs, timed or not, include those on the perfect crystal, and any on an element, but not those behind its hull of competing phases."]}}